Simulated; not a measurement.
{"formula": "Na5Nd4Ge4O16F", "space_group": "I-4", "property": "electric field gradients and quadrupole couplings", "method": {"name": "r²SCAN", "program": "our DFT code", "known_error": "In our tests on 74 crystals, 83 quadrupole couplings of various elements lay typically 10% from the measured ones, and within 25% four times in five, though small ones can be far off."}, "notes": ["The gradients are for atoms at rest. Vzz is the tensor's principal value of largest size. A coupling is the size of eQVzz/h, for the isotope's tabulated quadrupole moment Q (Stone, IAEA, INDC(NDS)-0833, 2021). A site's number counts its element's sites in the structure's order.", "Any hyperfine field from the 4f moments of Nd is left out.", "The remaining notes are on the crystal's structure and ground state.", "Nd is calculated as trivalent, with its 4f electrons held in the core, so their moment and levels are left out. Its PAW file is pslibrary's, regenerated with an added f projector that was set by agreement with VASP.", "The gap in r²SCAN is usually too narrow, but the 4f levels that are left out, above all Pr's and Tb's, can really lie inside a wide gap, and make the real one narrower still."], "caution": "Some of these results are doubtful; see the notes after them.", "values": {"sites": {"Na1": {"Vzz_1e21_V_per_m2": 0.047, "asymmetry": 0.0, "Vzz_axis": "along c", "isotope": "23Na", "quadrupole_coupling_size_MHz": 0.119, "highest_NQR_line_MHz": 0.06}, "Na2": {"Vzz_1e21_V_per_m2": -0.86, "asymmetry": 0.89, "Vzz_axis": "at 21° to its shortest bond (to O)", "isotope": "23Na", "quadrupole_coupling_size_MHz": 2.17, "highest_NQR_line_MHz": 1.22}, "Nd": {"Vzz_1e21_V_per_m2": null}, "Ge": {"Vzz_1e21_V_per_m2": 3.68, "asymmetry": 0.25, "isotope": "73Ge", "quadrupole_coupling_size_MHz": 17.5, "highest_NQR_line_MHz": 2.89}, "O1": {"Vzz_1e21_V_per_m2": 7.55, "asymmetry": 0.13, "isotope": "17O", "quadrupole_coupling_size_MHz": 4.67, "highest_NQR_line_MHz": 1.4}, "O2": {"Vzz_1e21_V_per_m2": 7.95, "asymmetry": 0.1, "isotope": "17O", "quadrupole_coupling_size_MHz": 4.92, "highest_NQR_line_MHz": 1.47}, "O3": {"Vzz_1e21_V_per_m2": 8.32, "asymmetry": 0.27, "isotope": "17O", "quadrupole_coupling_size_MHz": 5.15, "highest_NQR_line_MHz": 1.52}, "O4": {"Vzz_1e21_V_per_m2": 7.89, "asymmetry": 0.21, "isotope": "17O", "quadrupole_coupling_size_MHz": 4.88, "highest_NQR_line_MHz": 1.45}, "F": {"Vzz_1e21_V_per_m2": -3.98, "asymmetry": 0.0}}}, "structure": {"cell": {"a": 12.043, "c": 5.692}, "sites": [["Na", "2a", 0, 0, 0], ["Na", "8g", 0.0873, 0.3953, 0.4749], ["Nd", "8g", 0.1156, 0.8182, 0.4741], ["Ge", "8g", 0.1026, 0.2479, 0.9894], ["O", "8g", 0.0345, 0.2167, 0.7249], ["O", "8g", 0.0463, 0.1731, 0.2234], ["O", "8g", 0.1071, 0.3912, 0.0412], ["O", "8g", 0.2044, 0.7603, 0.078], ["F", "2b", 0, 0, 0.5]], "relaxed_in": "r²SCAN", "starting_structure": "a calculated one from the Materials Project"}, "ground_state": {"method": "r²SCAN", "program": "our DFT code", "energy_above_hull_meV_per_atom": 4, "magnetic_order_without_4f_moments": "none"}, "notes_on_the_results": {"notes": ["In 10²¹ V/m², Vzz comes out as −11.5 (asymmetry 0.38) at Nd. That isn't given as a value, since the 4f electrons are frozen as a round shell, which leaves out their own gradient.", "Where the asymmetry is near 1, Vzz's sign and axis say little."]}, "run_times": {"this_property": ["Our DFT code, r²SCAN single point with electric field gradients (30 atoms, 81 k-points): 19 s on 16 vCPUs (AMD EPYC)."]}}